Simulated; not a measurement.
{"subject": "A step of wet etching: the Si–O bond of Si(OH)₃–OSiH₃, attacked in water by OH⁻, with 2 further water molecules", "context": "The cluster is a free molecule that stands for one site of SiO₂, with no lattice to hold it. The etchant is met in TMAH, KOH and ammonia baths. Clusters and etchants are crossed systematically, so this needn't be a workable etch, and one step's rate isn't a film's etch rate.", "cluster_smiles": "O[Si:1](O)(O)[O:2][SiH3]", "etchant_smiles": "[OH-:3]", "numbered_atoms": "1 is the centre, 2 leaves it, and 3 or an atom like it attacks. Protons on N, O, S and halogens are free to move, so the names are of the starting forms.", "total_charge": -1, "method": {"search": "A learned potential (OrbMol-v2), with a correction for the solvent that we fitted to DFT, searched at random for the complexes, intermediates and saddles, with protons passing directly or by way of the other molecules. It kept only paths on which the named etchant breaks the named bond, though a water may bind the centre too, and which leave the cluster's other bonds whole. So an attack by another of the molecules, on another bond or on a capping group may be faster. Most of that search ran on a quicker network that we taught to copy the potential, which then refined the lowest. All structures are closed shells, so no path by way of radicals, or of the solid's own electrons and holes, was searched.", "structures_and_vibrations": "B3LYP-D4 in PySCF, in a C-PCM continuum of water with SMD's radii (but at least 2 Å for metals), then converged the lowest candidates, followed each saddle downhill to both its ends by relaxations in short steps, and gave the vibrations, by differences of its forces. Its basis is def2-SVP on H to F, and def2-TZVP on heavier atoms without the main groups' f functions, with diffuse functions on N, chalcogens and halogens. Every structure, vibration and energy here is from DFT or beyond. ", "energies": "Final energies are single points by PySCF, in the def2-TZVPD basis with density fitting, in SMD's continuum of water at 25 °C, with SMD18's radii for Br and I and at least 2 Å for each metal. Elements past Kr have def2's scalar-relativistic core potentials, and there is no other relativity, no spin–orbit coupling and no counterpoise correction. The second continuum is C-PCM, with 1.2 times the van der Waals radii (1.32 Å for H, and at least 2.4 Å for metals) and no surface tensions. The values in a vacuum are on the same structures. There most ions with two or more negative charges don't bind their last electrons, which only the basis holds in. CCSD(T) is a composite estimate of its basis limit in a vacuum, with ωB97M-V's solvation energy added: Hartree–Fock in quadruple zeta, MP2's correlation extrapolated from triple and quadruple zeta (both by PySCF), and Psi4's DLPNO-CCSD(T) less its local MP2 in triple zeta, with its normal cut-offs, but for a tight one on pairs and looser ones on triples. The bases are jun-cc-pV(n+d)Z for H, B to F and Al to Cl, cc-pwCVnZ for the d block, and aug-cc-pwCVnZ less its highest diffuse shell for the heavier p block, with core potentials from Cu on. The d block's outer cores and the heavier p block's d shells are correlated, and other cores are frozen. On 14 small reactions of ours, the local approximation was 0.014 eV (0.6% of their mean size) from canonical CCSD(T) on average, and at most 0.04 eV (3%), and bound every complex a little too weakly.", "charges_and_bond_orders": "Charges, Wiberg's bond orders (both in intrinsic atomic orbitals) and frontier levels are ωB97M-V's in SMD. Atoms are numbered by their lines in that point's own structure, and angles are in degrees.", "free_energies": "A free energy adds to each method's energy the zero-point and thermal terms of a rigid rotor and harmonic oscillator, with Grimme's free-rotor entropy for soft modes, at 1 mol/L. Each state is the lowest arrangement that was found for it, with no symmetry number or entropy of conformers, so values are for one bond. Changes of conformer and of hydrogen bonds, the moves of protons away from an intermediate's centre or within the reactants' and products' complexes, and a metal's uptake of water are all taken to be fast.", "barriers_and_rates": "The barrier is the largest rise in free energy along the path, from the separate reactants, their complex, or any intermediate that is reached before that rise's top. B3LYP-D4, with estimated thermal terms, judges which minima off the path are so reached. But where such a minimum seemed deep enough to raise the barrier, and its way in lay within about 30 kJ/mol of that top, ωB97M-V at 25 °C settles it for all methods. Every method's barrier is along the path that is lowest by ωB97M-V, which needn't be its own lowest. Rates are Eyring's, with no tunnelling or recrossing. The continuum is that of pure water at 25 °C at every temperature, which is a rough stand-in for a hot or concentrated bath, and its own entropy is counted in the energy. Bringing molecules together costs a gas's entropy here, so a barrier from the separate reactants probably grows too fast with temperature, by roughly 15 kJ/mol in 100 K, and these rates give no reliable activation energy."}, "known_errors": "These calculations missed their check against measurements, in every method. On 31 measured rates of molecules in water, ωB97M-V's barriers are 13 kJ/mol (17%) off on average, which is over a hundredfold in rate. It orders 49 of 53 clearly different pairs of molecules' rates rightly, but its differences are about as far off as the measured ones are large. Against 19 etch rates of Si, Ge and their compounds, each taken as one site's barrier, it's 27 kJ/mol (30%) off, and orders only 16 of 21 clear pairs rightly, so it doesn't predict selectivities. Its 22 activation energies are 30 kJ/mol (51%) too low on average. No molecule tested an oxidation, fluoride's attack on Si, or any bond of Si or Ge but Si–O, and nothing tested HfO₂, ZrO₂, a low-k film or any III–V compound but AlN. For Si–O bonds, ωB97M-V's barriers are 13 kJ/mol (19%) too high on average for four methylsiloxanes with H₃O⁺ and OH⁻, but 30 (30%) too low against six etch rates of silica. Water's own path also runs in such a bath, so a barrier above water's doesn't mean that this etchant slows the step. In our own tests, three new searches in place of the one, with an earlier and less thorough way of following them up, moved 102 barriers by 4 kJ/mol (6%) on average, 13 of them by over 10, and by at most 26. Converging and vibrating the structures again in a triple-zeta basis on every atom moved 21 smaller cases' barriers by 1.2 kJ/mol (1.4%) on average, and by at most 4. The forces leave out the grid's response. Adding it, on a finer grid, moved 34 structures' free energies by 0.3 kJ/mol on average (0.4% of a typical barrier), and by at most 3.", "separate_reactants": {"about": "The zero of every level is the cluster alone at 1 mol/L, and the etchant together with its waters at 1 mol/L, each in the continuum.", "cluster": {"centre": "Si2", "centre's_charge": 1.97, "centre's_neighbours": [{"atoms": "Si2–O5", "group": "O(Si), which leaves", "length_ang": 1.618, "bond_order": 0.72, "charge": -1.03, "hydrogen_bonds_accepted": 0}, {"atoms": "Si2–O1", "group": "OH", "length_ang": 1.633, "bond_order": 0.75, "charge": -0.91, "hydrogen_bonds_accepted": 0, "angle_from_the_leaving_atom": 112}, {"atoms": "Si2–O3", "group": "OH", "length_ang": 1.638, "bond_order": 0.75, "charge": -0.92, "hydrogen_bonds_accepted": 0, "angle_from_the_leaving_atom": 105}, {"atoms": "Si2–O4", "group": "OH", "length_ang": 1.633, "bond_order": 0.75, "charge": -0.91, "hydrogen_bonds_accepted": 0, "angle_from_the_leaving_atom": 112}], "highest_filled_eV": -11.136, "lowest_empty_eV": 0.59}, "etchant_with_its_waters": {"molecules": "OH⁻ + 2 H₂O", "highest_filled_eV": -9.597}}, "mechanism": "associative: the centre takes a new group, and the bond breaks afterwards", "lowest_path_found": [{"point": "the reactants' complex", "molecules": "Si₂H₅O₄⁻ + 3 H₂O", "free_energy_at_25_C_kJ_per_mol": {"ωB97M-V": -25.4, "PBE0-D3(BJ)": -27.4, "r²SCAN-D4": -28.6, "LC-ωPBE-D3(BJ)": -22.4, "CCSD(T)": -25.2, "ωB97M-V in C-PCM": -29.8}, "energy_without_thermal_terms_by_ωB97M-V_kJ_per_mol": -89.6, "centre": "Si2", "centre's_charge": 1.88, "centre's_neighbours": [{"atoms": "Si2–O5", "group": "O(Si), which leaves", "length_ang": 1.664, "bond_order": 0.65, "charge": -1.03, "hydrogen_bonds_accepted": 0}, {"atoms": "Si2–O1", "group": "O", "length_ang": 1.583, "bond_order": 0.96, "charge": -1.09, "hydrogen_bonds_accepted": 2, "angle_from_the_leaving_atom": 112}, {"atoms": "Si2–O3", "group": "OH", "length_ang": 1.656, "bond_order": 0.71, "charge": -0.93, "hydrogen_bonds_accepted": 0, "angle_from_the_leaving_atom": 107}, {"atoms": "Si2–O4", "group": "OH", "length_ang": 1.653, "bond_order": 0.72, "charge": -0.95, "hydrogen_bonds_accepted": 0, "angle_from_the_leaving_atom": 106}], "imaginary_modes_counted_as_real_per_cm": ["16i"]}, {"point": "saddle 1", "what": "Between the two ends of its descents, Si2–O9 forms.", "unstable_mode_per_cm": "195i", "that_mode_mostly_changes": ["Si2–O9"], "free_energy_at_25_C_kJ_per_mol": {"ωB97M-V": 23.9, "PBE0-D3(BJ)": 28.9, "r²SCAN-D4": 21.1, "LC-ωPBE-D3(BJ)": 31.2, "CCSD(T)": 27.7, "ωB97M-V in C-PCM": 14.4}, "energy_without_thermal_terms_by_ωB97M-V_kJ_per_mol": -42.8, "centre": "Si2", "centre's_charge": 1.89, "centre's_neighbours": [{"atoms": "Si2–O5", "group": "O(Si), which leaves", "length_ang": 1.67, "bond_order": 0.64, "charge": -1.04, "hydrogen_bonds_accepted": 0}, {"atoms": "Si2–O1", "group": "OH", "length_ang": 1.648, "bond_order": 0.74, "charge": -0.93, "hydrogen_bonds_accepted": 0, "angle_from_the_leaving_atom": 100}, {"atoms": "Si2–O3", "group": "OH", "length_ang": 1.656, "bond_order": 0.72, "charge": -0.92, "hydrogen_bonds_accepted": 0, "angle_from_the_leaving_atom": 97}, {"atoms": "Si2–O4", "group": "OH", "length_ang": 1.658, "bond_order": 0.72, "charge": -0.92, "hydrogen_bonds_accepted": 0, "angle_from_the_leaving_atom": 99}, {"atoms": "Si2–O9", "group": "OH", "length_ang": 2.368, "bond_order": 0.22, "charge": -0.92, "hydrogen_bonds_accepted": 2, "angle_from_the_leaving_atom": 177}]}, {"point": "intermediate 1", "what": "an adduct", "molecules": "Si₂H₇O₅⁻ + 2 H₂O", "free_energy_at_25_C_kJ_per_mol": {"ωB97M-V": -6.8, "PBE0-D3(BJ)": 0.0, "r²SCAN-D4": -5.3, "LC-ωPBE-D3(BJ)": -0.6, "CCSD(T)": -7.0, "ωB97M-V in C-PCM": -14.7}, "energy_without_thermal_terms_by_ωB97M-V_kJ_per_mol": -84.5, "centre": "Si2", "centre's_charge": 1.86, "centre's_neighbours": [{"atoms": "Si2–O5", "group": "O(Si), which leaves", "length_ang": 1.775, "bond_order": 0.54, "charge": -1.05, "hydrogen_bonds_accepted": 0}, {"atoms": "Si2–O1", "group": "OH", "length_ang": 1.693, "bond_order": 0.68, "charge": -0.93, "hydrogen_bonds_accepted": 0, "angle_from_the_leaving_atom": 91}, {"atoms": "Si2–O3", "group": "OH", "length_ang": 1.704, "bond_order": 0.64, "charge": -0.9, "hydrogen_bonds_accepted": 1, "angle_from_the_leaving_atom": 90}, {"atoms": "Si2–O4", "group": "OH", "length_ang": 1.691, "bond_order": 0.67, "charge": -0.92, "hydrogen_bonds_accepted": 0, "angle_from_the_leaving_atom": 90}, {"atoms": "Si2–O7", "group": "OH", "length_ang": 1.772, "bond_order": 0.54, "charge": -0.91, "hydrogen_bonds_accepted": 1, "angle_from_the_leaving_atom": 179}]}, {"point": "saddle 2", "what": "Between the two ends of its descents, Si2–O5 breaks.", "unstable_mode_per_cm": "166i", "that_mode_mostly_changes": ["Si2–O5"], "free_energy_at_25_C_kJ_per_mol": {"ωB97M-V": 12.7, "PBE0-D3(BJ)": 19.7, "r²SCAN-D4": 11.7, "LC-ωPBE-D3(BJ)": 19.6, "CCSD(T)": 15.4, "ωB97M-V in C-PCM": 9.8}, "energy_without_thermal_terms_by_ωB97M-V_kJ_per_mol": -58.9, "centre": "Si2", "centre's_charge": 1.88, "centre's_neighbours": [{"atoms": "Si2–O5", "group": "O(Si), which leaves", "length_ang": 2.199, "bond_order": 0.27, "charge": -1.03, "hydrogen_bonds_accepted": 2}, {"atoms": "Si2–O1", "group": "OH", "length_ang": 1.667, "bond_order": 0.71, "charge": -0.92, "hydrogen_bonds_accepted": 0, "angle_from_the_leaving_atom": 85}, {"atoms": "Si2–O3", "group": "OH", "length_ang": 1.656, "bond_order": 0.72, "charge": -0.93, "hydrogen_bonds_accepted": 0, "angle_from_the_leaving_atom": 85}, {"atoms": "Si2–O4", "group": "OH", "length_ang": 1.695, "bond_order": 0.64, "charge": -0.95, "hydrogen_bonds_accepted": 0, "angle_from_the_leaving_atom": 175}, {"atoms": "Si2–O7", "group": "OH", "length_ang": 1.662, "bond_order": 0.71, "charge": -0.91, "hydrogen_bonds_accepted": 0, "angle_from_the_leaving_atom": 83}]}, {"point": "the products' complex", "molecules": "SiH₄O₄ + SiH₃O⁻ + 2 H₂O", "free_energy_at_25_C_kJ_per_mol": {"ωB97M-V": -25.9, "PBE0-D3(BJ)": -31.7, "r²SCAN-D4": -36.6, "LC-ωPBE-D3(BJ)": -21.4, "CCSD(T)": -25.5, "ωB97M-V in C-PCM": -37.9}, "energy_without_thermal_terms_by_ωB97M-V_kJ_per_mol": -95.4, "centre": "Si2", "centre's_charge": 1.93, "centre's_neighbours": [{"atoms": "Si2–O5", "group": "O(Si), which leaves", "length_ang": 3.519, "bond_order": 0, "charge": -1.03, "hydrogen_bonds_accepted": 3}, {"atoms": "Si2–O1", "group": "OH", "length_ang": 1.641, "bond_order": 0.75, "charge": -0.96, "hydrogen_bonds_accepted": 0}, {"atoms": "Si2–O3", "group": "OH", "length_ang": 1.638, "bond_order": 0.75, "charge": -0.95, "hydrogen_bonds_accepted": 0}, {"atoms": "Si2–O4", "group": "OH", "length_ang": 1.64, "bond_order": 0.74, "charge": -0.92, "hydrogen_bonds_accepted": 0}, {"atoms": "Si2–O8", "group": "OH", "length_ang": 1.632, "bond_order": 0.77, "charge": -0.97, "hydrogen_bonds_accepted": 0}]}], "barrier": {"at_25_C_kJ_per_mol": {"ωB97M-V": 49.3, "PBE0-D3(BJ)": 56.4, "r²SCAN-D4": 49.7, "LC-ωPBE-D3(BJ)": 53.6, "CCSD(T)": 52.9, "ωB97M-V in C-PCM": 44.2}, "range_over_the_methods_kJ_per_mol": 12.2, "that_range_as_percent_of_ωB97M-V's_barrier": 25, "by_ωB97M-V_it_runs": "from the reactants' complex to saddle 1", "its_parts_by_ωB97M-V_kJ_per_mol": {"energy_in_a_vacuum": 9.8, "the_continuum": 37.0, "zero_point_energy": -1.7, "thermal_enthalpy": -2.9, "minus_T_times_entropy": 7.1}, "the_same_rise_by_the_structures'_B3LYP-D4_kJ_per_mol": 63.8}, "rates": [{"celsius": 25, "barrier_by_ωB97M-V_kJ_per_mol": 49.3, "log10_of_the_rate_per_second_with_1_mol_per_L_of_etchant": {"ωB97M-V": 4.2, "PBE0-D3(BJ)": 2.9, "r²SCAN-D4": 4.1, "LC-ωPBE-D3(BJ)": 3.4, "CCSD(T)": 3.5, "ωB97M-V in C-PCM": 5.1}, "log10_of_the_dilute_rate_constant_from_the_separate_reactants_by_ωB97M-V_L_per_mol_s": 8.6}, {"celsius": 80, "barrier_by_ωB97M-V_kJ_per_mol": 50.5, "log10_of_the_rate_per_second_with_1_mol_per_L_of_etchant": {"ωB97M-V": 5.4, "PBE0-D3(BJ)": 4.3, "r²SCAN-D4": 5.3, "LC-ωPBE-D3(BJ)": 4.8, "CCSD(T)": 4.9, "ωB97M-V in C-PCM": 6.1}}], "net_reaction": {"about": "That bond's reaction with the neutral reagent, between separate molecules in the continuum with no explicit water, each at 1 mol/L but for water, which is pure. Against eight measured equilibria, ωB97M-V's net reactions are 28 kJ/mol (109%) too favourable for the four in which HF replaces a borate's OH, and 6 (47%) off on average for the rest.", "smiles": "O + O[Si](O)(O)O[SiH3] >> O[SiH3] + O[Si](O)(O)O", "free_energy_at_25_C_kJ_per_mol": {"ωB97M-V": 4.7, "PBE0-D3(BJ)": 5.0, "r²SCAN-D4": 3.9, "LC-ωPBE-D3(BJ)": 6.6, "CCSD(T)": 7.1, "ωB97M-V in C-PCM": 5.4}, "energy_without_thermal_terms_by_ωB97M-V_kJ_per_mol": 17.2}, "starts_in_the_search": 9650, "series": ["Si–OSiH₃, with OH or F on the centre, in which what changes is the number of F groups on the centre", "Si–OSiH₃, with OH or OSiH₃ on the centre, in which what changes is the number of OSiH₃ groups on the centre", "Si(OH)₂–OSiH₃, with OH or O⁻ on the centre, in which what changes is the number of O⁻ groups on the centre", "Si(OH)₃ bound to another Si through O, in which what changes is the group that leaves", "Si–OSiH₃, with OH or CH₃ on the centre, in which what changes is the number of CH₃ groups on the centre", "Si–OSiH₃, with OH or H on the centre, in which what changes is the number of H groups on the centre", "Si–OSiH₃, with OH or NH₂ on the centre, in which what changes is the number of NH₂ groups on the centre", "Si(OH)₃ bound to SiH₃ through a bridge, in which what changes is the bridge", "Si(OH)₃–OSiH₃ with each etchant"], "structures_ang": {"the separate cluster": ["O -1.291 1.929 0.038", "Si -0.788 0.436 0.470", "O 0.247 0.451 1.739", "O -2.203 -0.311 0.795", "O 0.019 -0.307 -0.720", "Si 1.414 -0.958 -1.309", "H -0.630 2.605 -0.171", "H -0.037 0.858 2.571", "H -2.192 -1.245 1.052", "H 2.207 0.100 -1.977", "H 2.203 -1.549 -0.201", "H 1.050 -2.008 -2.287"], "the reactants' complex": ["O -0.087 -1.528 -0.046", "Si -1.254 -0.573 -0.529", "O -2.733 -1.281 -0.291", "O -1.209 -0.161 -2.129", "O -1.260 0.862 0.314", "Si -0.305 1.681 1.366", "O 1.256 0.997 -2.586", "O 0.064 -2.278 2.480", "O 2.303 -0.706 -0.724", "H 0.101 -1.454 2.987", "H -3.516 -0.764 -0.529", "H -0.375 0.297 -2.397", "H -0.013 0.863 2.572", "H -1.023 2.911 1.777", "H 0.982 2.060 0.729", "H 1.735 0.449 -1.910", "H 2.674 -0.247 0.045", "H 1.267 1.898 -2.230", "H 1.399 -1.046 -0.420", "H -0.005 -1.980 1.522"], "saddle 1": ["O -0.233 -0.342 0.977", "Si -0.591 0.601 -0.326", "O -0.910 -0.138 -1.773", "O 0.072 2.121 -0.346", "O -2.164 1.015 0.052", "Si -3.139 1.086 1.361", "O 1.685 -2.582 -1.580", "O 2.555 -0.520 1.337", "O 1.603 -0.010 -0.977", "H 2.032 0.537 -1.651", "H -0.082 -0.460 -2.164", "H 1.023 2.103 -0.528", "H -4.382 1.798 0.974", "H -2.495 1.823 2.480", "H -3.499 -0.273 1.840", "H 1.661 -1.597 -1.364", "H 0.712 -0.516 1.177", "H 0.885 -2.941 -1.171", "H 2.349 -0.290 0.365", "H 2.920 -1.417 1.315"], "intermediate 1": ["O 0.393 -0.099 -2.534", "Si 0.097 0.045 -0.873", "O 0.513 1.518 -0.125", "O -0.571 -1.210 0.042", "O -1.537 0.658 -1.196", "Si -3.037 0.207 -0.769", "O 1.713 -0.596 -0.532", "O 1.390 1.277 2.512", "O 2.568 -1.228 1.923", "H -0.363 0.213 -3.052", "H -0.225 2.144 -0.157", "H 0.089 -1.817 0.405", "H -3.255 0.226 0.704", "H -3.399 -1.152 -1.260", "H -4.004 1.166 -1.372", "H 2.422 -0.111 -0.975", "H 1.074 1.413 1.589", "H 1.814 0.393 2.471", "H 2.253 -1.040 0.994", "H 2.066 -2.006 2.207"], "saddle 2": ["O 0.579 1.936 -1.090", "Si -0.289 1.551 0.280", "O 0.596 1.056 1.590", "O -0.594 3.142 0.779", "O -0.065 -0.524 -0.412", "Si -0.405 -1.206 -1.848", "O -1.910 1.192 0.203", "O -1.173 -1.969 1.652", "O 2.120 -1.287 0.897", "H 1.000 1.188 -1.533", "H 1.131 0.245 1.494", "H 2.908 -0.975 0.429", "H -1.849 -1.076 -2.205", "H 0.374 -0.577 -2.957", "H -0.076 -2.659 -1.842", "H -2.096 0.265 0.004", "H 0.202 3.673 0.918", "H -1.056 -1.422 2.442", "H -0.759 -1.441 0.925", "H 1.362 -1.112 0.275"], "the products' complex": ["O -1.058 -1.636 1.752", "Si 0.563 -1.478 1.549", "O 1.117 -2.362 0.287", "O 1.305 -2.146 2.850", "O -0.123 1.140 -0.701", "Si 0.066 2.669 -1.186", "O 0.672 -0.997 -2.010", "O 0.975 0.094 1.399", "O -2.375 0.096 0.149", "H -1.560 0.543 -0.242", "H 1.010 -1.936 -0.606", "H 0.998 -1.889 3.731", "H 0.643 2.762 -2.563", "H -1.226 3.421 -1.218", "H 0.982 3.441 -0.292", "H -1.623 -1.039 1.190", "H 1.480 -0.789 -2.502", "H 0.385 -0.128 -1.588", "H -2.809 -0.343 -0.597", "H 0.577 0.577 0.598"]}, "run_times": ["search by a learned potential (OrbMol-v2) plus a model of solvation, 3 runs (8 to 20 atoms): 74 to 1,413 s each on 16 vCPUs (AMD EPYC).", "convergence of saddles, with the descents to their ends, by B3LYP-D4 in C-PCM water, in PySCF, 2 runs (20 atoms): 415 to 435 s each on 8 vCPUs (AMD EPYC, Intel Xeon).", "relaxation of the lowest candidates by B3LYP-D4 in C-PCM water, in PySCF, 3 runs (20 atoms): 167 to 268 s each on 8 vCPUs (AMD EPYC, Intel Xeon).", "vibrations by B3LYP-D4 in C-PCM water, in PySCF, 5 runs (20 atoms): 298 to 452 s each on 16 vCPUs (AMD EPYC, Intel Xeon).", "relaxation of the lowest candidates by B3LYP-D4 in C-PCM water, in PySCF, 5 runs (3 to 12 atoms): 17 to 195 s each on 4 vCPUs (AMD EPYC).", "vibrations by B3LYP-D4 in C-PCM water, in PySCF, 5 runs (3 to 12 atoms): 7 to 177 s each on 4 vCPUs (AMD EPYC).", "search by a learned potential (OrbMol-v2) plus a model of solvation, 3 runs (3 to 9 atoms): 10 to 208 s each on 4 vCPUs (AMD EPYC).", "def2-TZVPD single points in PySCF, in four functionals in SMD water, and in ωB97M-V also in C-PCM and a vacuum, 10 runs (3 to 20 atoms): 18 to 527 s each on 4 vCPUs (AMD EPYC, Intel Xeon)."]}